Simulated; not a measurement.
{"formula": "SrRhPtSi2", "space_group": "I-4m2", "property": "relaxed structure and formation energy", "method": {"name": "r²SCAN", "program": "dft", "known_error": "On alloys and other crystals with few anions or none in our tests, it missed measured formation enthalpies by 0.05 eV per atom and volumes by 1.5% on average. Its competing phases and elements may have used any of our builds. Put on one zero, their energies agreed within 0.13 meV per atom in nine of ten, but about one magnetic run in fifty ended in another state."}, "notes": ["A learned potential took the relaxation's first steps, and DFT finished it. No distortion of lower symmetry was looked for, except any that an order of spins or orbitals brings, so the crystal may be unstable against one.", "The values with spin–orbit coupling rest on a further run, with no atom moved. All the others leave it out.", "The hull is built from a list of measured and predicted phases of these elements, in the same method. Most of those were relaxed by a learned potential and then loosely by DFT, which in a few left the potential's cell as it was.", "In our tests the cohesive energies of 22 transition metals missed by 0.4 eV per atom on average, and a compound carries its elements' errors in proportion.", "The states at the Fermi level are averaged over about 0.1 eV.", "The formation energy is relative to fcc Sr (ferromagnetic in r²SCAN, unlike the real metal; the moments lower that metal by about 8 meV per Sr atom), fcc Rh, fcc Pt and diamond Si.", "Our list of phases has no other structure of this formula, so none was compared."], "structure": {"cell": {"a": 4.141, "c": 10.449}, "sites": [["Sr", "2a", 0, 0, 0], ["Rh", "2c", 0, 0.5, 0.25], ["Pt", "2d", 0, 0.5, 0.75], ["Si", "4e", 0, 0, 0.3726]], "relaxed_in": "r²SCAN", "before_relaxation": {"source": "a calculated one from the Alexandria database", "space_group": "I-4m2", "cell": {"a": 4.169, "c": 10.453}, "sites": [["Sr", "2a", 0, 0, 0], ["Rh", "2c", 0, 0.5, 0.25], ["Pt", "2d", 0, 0.5, 0.75], ["Si", "4e", 0, 0, 0.3744]]}}, "values": {"formation_energy_eV_per_atom": -0.937, "energy_above_hull_meV_per_atom": 58, "cohesive_energy_eV_per_atom": 5.39, "band_gap_eV": 0.0, "states_at_fermi_level_per_eV_per_atom": 0.59, "unenhanced_sommerfeld_coefficient_mJ_per_K2_per_mol_of_atoms": 1.39, "density_g_per_cm3": 8.19, "volume_Å3_per_atom": 17.92, "magnetic_order": "none", "formation_energy_with_spin_orbit_eV_per_atom": -0.93, "band_gap_with_spin_orbit_eV": 0.0, "states_at_fermi_level_with_spin_orbit_per_eV_per_atom": 0.56, "dimensions_of_bonding": 3, "is_polar": false, "nearest_neighbours_Å": {"Pt–Si": 2.44, "Rh–Si": 2.44, "Sr–Si": 3.22}, "neighbours": {"Sr": "8 Si at 3.22 Å, 4 Rh at 3.33 Å and 4 Pt at 3.33 Å", "Rh": "4 Si at 2.44 Å, 4 Pt at 2.93 Å and 4 Sr at 3.33 Å", "Pt": "4 Si at 2.44 Å, 4 Rh at 2.93 Å and 4 Sr at 3.33 Å", "Si": "2 Rh at 2.44 Å, 2 Pt at 2.44 Å, 1 Si at 2.66 Å and 4 Sr at 3.22 Å"}, "lowest_mixture_of_other_formulas": [{"formula": "SrPtSi", "space_group": "P2_13", "share_of_atoms": 0.6, "formation_energy_eV_per_atom": -1.095, "structure_is_from": "the Materials Project"}, {"formula": "RhSi", "space_group": "Pnma", "share_of_atoms": 0.4, "formation_energy_eV_per_atom": -0.846, "structure_is_from": "the Materials Project"}], "energy_above_that_mixture_meV_per_atom": 58}, "notes_on_the_results": {"notes": ["No lower state came from starting with parallel or opposed spins. The first, coarse run had moments, which died in the relaxation."]}, "run_times": {"relaxation_and_ground_state": ["The learned potential PET-MAD, first guess at the structure, which DFT may not use (5 atoms): 15 s on 4 vCPUs (AMD EPYC).", "r²SCAN single point, 10 runs: from 6 s (5 atoms, 400 k-points, light settings) to 24 s (10 atoms, 200 k-points, spin-polarised, light settings) on 4 vCPUs (AMD EPYC), summing to 1.9 min.", "r²SCAN single point (10 atoms, 288 k-points, spin-polarised, light settings): 14 s on 16 vCPUs (AMD EPYC).", "r²SCAN relaxation, 3 runs (5 atoms): from 16 s (972 k-points, 5 steps) to 66 s (400 k-points, spin-polarised, 8 steps) on 4 vCPUs, summing to 1.9 min.", "r²SCAN single point with band energies (5 atoms, 512 k-points, bands at 210 k-points): 18 s on 4 vCPUs (AMD EPYC).", "r²SCAN single point with density of states (5 atoms, 243 k-points, 1,944-point k-mesh for the density of states): 14 s on 4 vCPUs (AMD EPYC).", "r²SCAN+SOC single point with density of states (5 atoms, 243 k-points, 1,944-point k-mesh for the density of states): 14 s on 16 vCPUs (AMD EPYC).", "Together these used 25 vCPU-minutes."]}}